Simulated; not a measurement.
{"material": "I4/mcm CuAl₂(101) on Fm-3m HfN(100)", "family": "joints between two conductors", "design": {"substrate": "HfN", "film": "CuAl2", "fit": 1}, "method": "One abrupt interface between two stoichiometric slabs in vacuum, at 0 K, with the film strained to the substrate. Indices are on the axes of each space group's standard setting. Each crystal was relaxed beforehand in r²SCAN+rVV10 in VASP. The learned potential PET-MAD ranked its faces and endings, and with D3 chose the arrangement, and but for magnetic metals and some other magnets set the film's thinning and inner displacements and each slab's far face, which DFT holds as they are. r²SCAN+rVV10 in our DFT code (PAW, 480 eV, dipole correction) relaxed up to 6 Å on each side of the interface, and the same atoms of each slab alone, for up to three pairs of endings. The values are those of the pair with the highest work of separation less the cost of its two cuts, which is the potential's less what the bare slabs gain in DFT.", "check_against_measurements": {"summary": "The works were compared with published values for 30 pairs. The 6 pairs of solid elements, whose values rest on estimated surface energies, were 0.27 J/m² off (root mean square), but the 24 of a metal on a carbide, nitride or boride, mostly measured as liquid drops and then raised by 28% (the median by which the solid metals' calculated surface energies exceed their liquids' measured surface tensions), were 1.3 J/m² too high on average, and their differences hardly beat predicting none (1.15 against 1.26 J/m²). The work functions of 41 faces, nearly all of elements, were 0.31 eV off, and 0.11 eV too low on average. Works between other compounds, and the distance, are unchecked. About a fifth of the library was added after this comparison: most of its magnets, ordered alloys and semimetals, every crystal of over 24 atoms, and those with Pr, Nd or a noble gas.", "properties": {"work of separation": {"bar": "missed, with an error in a change of 1.18 J/m², against a bar of 0.45 and 1.44 for predicting no change", "least_change_taken_as_resolved": "1.45 J/m²"}, "contact potential": {"bar": "missed, with an error in a change of 0.41 eV, against a bar of 0.30 and 0.82 for predicting no change", "least_change_taken_as_resolved": "0.45 eV"}}}, "warnings": ["Nothing tests how far the two crystals would react in time, or whether this interface could be grown. Other faces, endings or oxygen contents can give very different values."], "substrate": {"formula": "HfN", "space_group": "Fm-3m", "lattice_lengths_A": [4.514, 4.514, 4.514], "face": "(100)", "cells_in_the_ending": 1, "outer_planes_before_relaxing": "HfN, HfN at 2.3 Å", "on_the_relaxed_bare_face": "each element's outermost atom lies at a depth of 0.0 Å for N and 0.2 Å for Hf", "bare_work_function_eV": 2.18}, "film": {"formula": "CuAl2", "space_group": "I4/mcm", "lattice_lengths_A": [5.99, 5.99, 4.791], "face": "(101)", "cells_in_the_ending": 1, "outer_planes_before_relaxing": "Al, Cu at 0.3 Å, Al at 0.7 Å, Al at 1.9 Å", "on_the_relaxed_bare_face": "each element's outermost atom lies at a depth of 0.0 Å for Al and 0.3 Å for Cu", "note": "The lattice lengths are the unstrained crystal's, and the bare levels the strained film's.", "bare_work_function_eV": 4.68}, "fit": "4 cells of CuAl₂(101) on 9 of HfN(100), with [1-1-1] along [011], in 91.7 Å² and 192 atoms; the film is strained by +4.1% and −4.2% in the plane and +0.5% along its normal", "values": {"work_of_separation_J_per_m2": 1.9, "shortest_distance_across_A": 2.23, "contact_potential_eV": 2.5}, "standard_errors": {}, "definitions": {"work_of_separation_J_per_m2": "The energy to part the interface into two relaxed slabs, with the film still strained.", "shortest_distance_across_A": "The shortest distance between an atom of the substrate and one of the film.", "contact_potential_eV": "The film's work function less the substrate's, on the bare faces that join."}, "search": ["the learned potential PET-MAD, with D3's dispersion, relaxed 32 placings, and has a work of separation of 1.79 J/m² for this one", "HfN ends, before relaxing and in one cell of its face, in HfN, HfN at 2.3 Å", "CuAl₂ ends, before relaxing and in one cell of its face, in Al, Cu at 0.3 Å, Al at 0.7 Å, Al at 1.9 Å"], "other_endings": [], "bonding": "shortest distance across 2.23 Å (Al–N, the film's atom first); contacts within 1.17 times their covalent radii and 0.7 Å of both atoms' shortest: Al–N 1.1 per nm² at 2.23 Å, Cu–Hf 5.5 per nm² at 2.74–3.18 Å, Al–Hf 10.9 per nm² at 2.78–3.40 Å", "structure": {"cell_A": [[-9.576, 0.0, 0.0], [-3.192, -9.576, 0.0], [0.0, 0.0, 40.32]], "symbols": "Hf N Hf N Hf N Hf N Hf N Hf N Hf N Hf N Hf N Hf N Hf N Hf N Hf N Hf N Hf N Hf N Hf N Hf N Hf N Hf N Hf N Hf N Hf N Hf N Hf N Hf N Hf N Hf N Hf N Hf N Hf N Hf N Hf N Hf N Hf N Hf N Hf N Hf N Hf N Hf N Hf N Hf N Hf N Hf N Hf N Hf N Hf N Hf N Hf N Hf N Hf N Hf N Hf N Hf N Al Cu Al Al Cu Al Al Cu Al Al Cu Al Al Cu Al Al Cu Al Al Cu Al Al Cu Al Al Cu Al Al Cu Al Al Cu Al Al Cu Al Al Cu Al Al Cu Al Al Cu Al Al Cu Al Al Cu Al Al Cu Al Al Cu Al Al Cu Al Al Cu Al Al Cu Al Al Cu Al Al Cu Al Al Cu Al Al Cu Al Al Cu Al Al Cu Al", "substrate_atoms": 108, "positions_from_the_learned_potential_A": [[-7.98, -4.79, 7.54], [-9.57, -6.38, 7.34], [-9.57, -6.38, 9.7], [-7.98, -4.79, 9.68], [-7.98, -4.79, 11.95], [-9.58, -6.38, 11.95], [-9.58, -6.38, 14.21], [-7.98, -4.79, 14.18], [-7.96, -4.79, 16.44], [-9.58, -6.38, 16.49], [-9.59, -6.35, 18.71], [-7.99, -4.77, 18.61], [-7.98, -1.6, 7.54], [-9.57, -3.19, 7.34], [-9.57, -3.19, 9.7], [-7.98, -1.6, 9.68], [-7.98, -1.6, 11.95], [-9.58, -3.19, 11.95], [-9.58, -3.19, 14.21], [-7.98, -1.59, 14.17], [-7.98, -1.6, 16.43], [-9.58, -3.19, 16.55], [-9.55, -3.18, 18.79], [-7.96, -1.61, 18.55], [-4.78, -4.79, 7.54], [-6.38, -6.38, 7.34], [-6.38, -6.38, 9.7], [-4.78, -4.79, 9.68], [-4.79, -4.79, 11.95], [-6.38, -6.38, 11.95], [-6.38, -6.38, 14.2], [-4.79, -4.79, 14.19], [-4.8, -4.79, 16.47], [-6.38, -6.38, 16.55], [-6.39, -6.39, 18.96], [-4.79, -4.76, 18.63], [-4.78, -1.6, 7.54], [-6.38, -3.19, 7.34], [-6.38, -3.19, 9.7], [-4.78, -1.6, 9.68], [-4.79, -1.6, 11.95], [-6.38, -3.19, 11.95], [-6.38, -3.19, 14.21], [-4.79, -1.59, 14.21], [-4.79, -1.6, 16.48], [-6.38, -3.19, 16.56], [-6.41, -3.24, 18.89], [-4.78, -1.6, 18.76], [-7.98, -7.98, 7.54], [-6.38, -0.0, 7.34], [-6.38, -0.0, 9.7], [-7.98, -7.98, 9.68], [-7.98, -7.98, 11.95], [-6.38, -0.0, 11.95], [-9.58, -9.57, 14.22], [-7.98, -7.98, 14.18], [-7.97, -7.97, 16.45], [-6.38, -0.0, 16.54], [-9.58, -9.57, 18.79], [-7.98, -7.99, 18.63], [-11.17, -4.79, 7.54], [-3.19, -6.38, 7.34], [-3.19, -6.38, 9.7], [-11.17, -4.79, 9.68], [-1.6, -4.79, 11.95], [-3.19, -6.38, 11.95], [-3.2, -6.38, 14.22], [-1.6, -4.79, 14.18], [-1.61, -4.78, 16.43], [-3.2, -6.39, 16.52], [-3.19, -6.39, 18.75], [-11.16, -4.76, 18.65], [-1.59, -1.6, 7.54], [-3.19, -3.19, 7.34], [-3.19, -3.19, 9.7], [-1.59, -1.6, 9.68], [-1.6, -1.6, 11.95], [-3.19, -3.19, 11.95], [-3.2, -3.19, 14.21], [-1.6, -1.59, 14.17], [-1.6, -1.59, 16.44], [-3.2, -3.18, 16.57], [-3.17, -3.19, 18.87], [-1.63, -1.61, 18.57], [-4.78, -7.98, 7.54], [-3.19, -0.0, 7.34], [-3.19, -0.0, 9.7], [-4.78, -7.98, 9.68], [-4.79, -7.98, 11.95], [-3.19, -0.0, 11.95], [-6.39, -9.57, 14.21], [-4.79, -7.98, 14.19], [-4.8, -7.98, 16.46], [-3.2, -0.0, 16.54], [-6.37, -9.52, 18.84], [-4.78, -8.0, 18.64], [-11.17, -7.98, 7.54], [-9.57, -0.0, 7.34], [-9.57, -0.0, 9.7], [-11.17, -7.98, 9.68], [-11.17, -7.98, 11.95], [0.0, 0.0, 11.95], [-3.19, -9.57, 14.21], [-11.17, -7.98, 14.2], [-11.18, -7.99, 16.46], [-9.58, -0.0, 16.57], [-0.02, -0.07, 18.89], [-11.18, -7.99, 18.75], [-5.12, -8.99, 32.98], [-5.18, -6.58, 32.76], [-2.78, -7.25, 32.39], [-9.53, -0.15, 31.21], [-6.37, -5.59, 30.84], [-5.34, -7.85, 30.47], [-3.0, -7.11, 29.32], [-11.5, -9.39, 28.96], [-5.13, -5.28, 28.61], [-5.44, -7.71, 27.45], [-3.07, -8.43, 27.09], [-2.78, -5.91, 26.76], [-5.25, -5.16, 25.6], [-4.17, -7.46, 25.26], [-11.37, -8.12, 24.83], [-2.86, -5.73, 23.78], [-5.28, -6.5, 23.43], [-4.12, -8.75, 22.97], [-11.14, -7.91, 20.9], [-6.41, -5.46, 21.54], [-4.03, -6.32, 21.4], [-10.71, -4.2, 32.98], [-1.19, -1.79, 32.76], [-8.37, -2.46, 32.39], [-8.73, -4.93, 31.21], [-2.38, -0.8, 30.84], [-1.35, -3.06, 30.47], [-8.59, -2.32, 29.32], [-7.51, -4.6, 28.96], [-1.14, -0.49, 28.61], [-1.45, -2.92, 27.45], [-8.65, -3.65, 27.09], [-8.37, -1.12, 26.76], [-1.27, -0.39, 25.58], [-9.75, -2.64, 25.21], [-7.37, -3.3, 24.84], [-8.43, -0.99, 23.73], [-1.37, -1.67, 23.38], [-9.81, -3.97, 22.95], [-7.41, -3.22, 21.77], [-2.46, -0.69, 21.41], [-9.6, -1.6, 21.38], [-9.91, -8.99, 32.98], [-9.97, -6.58, 32.76], [-7.57, -7.25, 32.39], [-4.74, -0.15, 31.21], [-11.16, -5.59, 30.84], [-10.13, -7.85, 30.47], [-7.79, -7.11, 29.32], [-6.72, -9.39, 28.96], [-9.92, -5.28, 28.61], [-10.23, -7.71, 27.45], [-7.85, -8.43, 27.09], [-7.57, -5.91, 26.76], [-10.04, -5.15, 25.55], [-8.97, -7.43, 25.22], [-6.59, -8.16, 24.84], [-7.66, -5.76, 23.8], [-10.15, -6.46, 23.35], [-8.97, -8.69, 22.91], [-6.55, -7.99, 21.71], [-11.21, -5.41, 21.23], [-8.74, -6.3, 21.38], [-5.92, -4.2, 32.98], [-5.98, -1.79, 32.76], [-3.58, -2.46, 32.39], [-3.94, -4.93, 31.21], [-7.17, -0.8, 30.84], [-6.14, -3.06, 30.47], [-3.8, -2.32, 29.32], [-2.73, -4.6, 28.96], [-5.93, -0.49, 28.61], [-6.24, -2.92, 27.45], [-3.86, -3.65, 27.09], [-3.58, -1.12, 26.76], [-6.04, -0.35, 25.52], [-4.99, -2.62, 25.23], [-2.6, -3.3, 24.86], [-3.72, -0.99, 23.66], [-6.07, -1.65, 23.29], [-5.03, -3.97, 23.06], [-2.72, -3.22, 21.88], [-7.19, -0.64, 21.38], [-4.83, -1.52, 20.93]], "relaxed_positions_A": [[-7.98, -4.79, 7.54], [-9.57, -6.38, 7.34], [-9.57, -6.38, 9.7], [-7.98, -4.79, 9.68], [-7.98, -4.79, 11.95], [-9.58, -6.38, 11.95], [-9.57, -6.38, 14.24], [-7.98, -4.79, 14.15], [-7.97, -4.79, 16.43], [-9.58, -6.39, 16.51], [-9.58, -6.35, 18.72], [-8.0, -4.77, 18.63], [-7.98, -1.6, 7.54], [-9.57, -3.19, 7.34], [-9.57, -3.19, 9.7], [-7.98, -1.6, 9.68], [-7.98, -1.6, 11.95], [-9.58, -3.19, 11.95], [-9.58, -3.19, 14.23], [-7.98, -1.59, 14.15], [-7.99, -1.61, 16.44], [-9.58, -3.19, 16.56], [-9.57, -3.17, 18.8], [-7.97, -1.61, 18.58], [-4.78, -4.79, 7.54], [-6.38, -6.38, 7.34], [-6.38, -6.38, 9.7], [-4.78, -4.79, 9.68], [-4.79, -4.79, 11.95], [-6.38, -6.38, 11.95], [-6.38, -6.39, 14.23], [-4.79, -4.78, 14.16], [-4.81, -4.8, 16.45], [-6.39, -6.38, 16.59], [-6.38, -6.39, 18.96], [-4.78, -4.76, 18.64], [-4.78, -1.6, 7.54], [-6.38, -3.19, 7.34], [-6.38, -3.19, 9.7], [-4.78, -1.6, 9.68], [-4.79, -1.6, 11.95], [-6.38, -3.19, 11.95], [-6.39, -3.19, 14.24], [-4.79, -1.6, 14.18], [-4.8, -1.6, 16.48], [-6.38, -3.19, 16.57], [-6.42, -3.24, 18.83], [-4.79, -1.6, 18.74], [-7.98, -7.98, 7.54], [-6.38, -0.0, 7.34], [-6.38, -0.0, 9.7], [-7.98, -7.98, 9.68], [-7.98, -7.98, 11.95], [-6.38, 0.0, 11.95], [-9.58, -9.58, 14.25], [-7.99, -7.98, 14.17], [-7.96, -7.97, 16.46], [-6.38, 0.0, 16.56], [-9.6, -9.58, 18.81], [-7.99, -8.0, 18.66], [-11.17, -4.79, 7.54], [-3.19, -6.38, 7.34], [-3.19, -6.38, 9.7], [-11.17, -4.79, 9.68], [-1.6, -4.79, 11.95], [-3.19, -6.38, 11.95], [-3.2, -6.39, 14.24], [-1.6, -4.79, 14.15], [-1.6, -4.78, 16.42], [-3.2, -6.38, 16.52], [-3.2, -6.39, 18.74], [-11.17, -4.77, 18.62], [-1.59, -1.6, 7.54], [-3.19, -3.19, 7.34], [-3.19, -3.19, 9.7], [-1.59, -1.6, 9.68], [-1.6, -1.6, 11.95], [-3.19, -3.19, 11.95], [-3.19, -3.19, 14.24], [-1.6, -1.59, 14.15], [-1.6, -1.58, 16.43], [-3.2, -3.19, 16.56], [-3.17, -3.2, 18.8], [-1.63, -1.62, 18.58], [-4.78, -7.98, 7.54], [-3.19, -0.0, 7.34], [-3.19, -0.0, 9.7], [-4.78, -7.98, 9.68], [-4.79, -7.98, 11.95], [-3.19, 0.0, 11.95], [-6.38, -9.58, 14.24], [-4.79, -7.98, 14.16], [-4.8, -7.98, 16.45], [-3.2, -0.0, 16.55], [-6.37, -9.53, 18.84], [-4.79, -8.0, 18.64], [-11.17, -7.98, 7.54], [-9.57, -0.0, 7.34], [-9.57, -0.0, 9.7], [-11.17, -7.98, 9.68], [-11.17, -7.98, 11.95], [0.0, 0.0, 11.95], [-3.2, -9.58, 14.23], [-11.17, -7.98, 14.18], [-11.18, -8.0, 16.46], [-9.58, -0.0, 16.58], [-0.04, -0.06, 18.89], [-11.18, -7.99, 18.75], [-5.16, -8.91, 33.01], [-5.22, -6.49, 32.79], [-2.83, -7.17, 32.42], [-9.57, -0.06, 31.24], [-6.41, -5.5, 30.87], [-5.38, -7.77, 30.5], [-3.04, -7.03, 29.35], [-11.54, -9.3, 28.99], [-5.17, -5.2, 28.64], [-5.49, -7.63, 27.48], [-3.11, -8.35, 27.12], [-2.82, -5.82, 26.79], [-5.26, -5.12, 25.59], [-4.19, -7.41, 25.29], [-11.4, -8.12, 24.87], [-2.85, -5.75, 23.77], [-5.28, -6.5, 23.44], [-4.03, -8.74, 22.94], [-11.19, -7.95, 21.0], [-6.39, -5.48, 21.54], [-4.01, -6.38, 21.41], [-10.75, -4.12, 33.01], [-1.23, -1.71, 32.79], [-8.41, -2.38, 32.42], [-8.77, -4.85, 31.24], [-2.42, -0.72, 30.87], [-1.39, -2.98, 30.5], [-8.63, -2.24, 29.35], [-7.55, -4.52, 28.99], [-1.18, -0.41, 28.64], [-1.5, -2.84, 27.48], [-8.69, -3.56, 27.12], [-8.41, -1.04, 26.79], [-1.28, -0.35, 25.57], [-9.76, -2.59, 25.24], [-7.39, -3.29, 24.88], [-8.41, -0.99, 23.72], [-1.33, -1.67, 23.37], [-9.75, -3.95, 22.95], [-7.33, -3.2, 21.76], [-2.44, -0.67, 21.42], [-9.55, -1.62, 21.34], [-9.95, -8.91, 33.01], [-10.01, -6.49, 32.79], [-7.61, -7.17, 32.42], [-4.78, -0.06, 31.24], [-11.2, -5.5, 30.87], [-10.17, -7.77, 30.5], [-7.83, -7.03, 29.35], [-6.76, -9.3, 28.99], [-9.96, -5.2, 28.64], [-10.27, -7.63, 27.48], [-7.89, -8.35, 27.12], [-7.61, -5.82, 26.79], [-10.05, -5.11, 25.58], [-8.98, -7.4, 25.25], [-6.61, -8.13, 24.9], [-7.64, -5.74, 23.82], [-10.13, -6.44, 23.4], [-8.95, -8.68, 22.95], [-6.54, -8.01, 21.76], [-11.18, -5.46, 21.32], [-8.72, -6.34, 21.41], [-5.96, -4.12, 33.01], [-6.02, -1.71, 32.79], [-3.62, -2.38, 32.42], [-3.98, -4.85, 31.24], [-7.21, -0.72, 30.87], [-6.18, -2.98, 30.5], [-3.84, -2.24, 29.35], [-2.77, -4.52, 28.99], [-5.97, -0.41, 28.64], [-6.28, -2.84, 27.48], [-3.9, -3.56, 27.12], [-3.62, -1.04, 26.79], [-6.06, -0.33, 25.57], [-4.99, -2.58, 25.27], [-2.63, -3.31, 24.86], [-3.68, -0.98, 23.67], [-6.05, -1.64, 23.34], [-4.96, -3.93, 23.05], [-2.65, -3.21, 21.82], [-7.15, -0.64, 21.42], [-4.8, -1.59, 20.97]], "largest_force_eV_per_A": 0.028}, "run_times": ["structure search with the learned potential PET-MAD and D3 (192 atoms): 358 s on 16 vCPUs (AMD EPYC).", "r²SCAN+rVV10 relaxation of a slab in our DFT code, 3 runs (84 to 192 atoms): 63 to 435 s each on 16 vCPUs (AMD EPYC).", "r²SCAN+rVV10 single point of a slab in our DFT code, 3 runs (84 to 192 atoms): 55 to 665 s each on 16 vCPUs (AMD EPYC)."]}